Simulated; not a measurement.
{"formula": "DyVO4", "space_group": "I4_1/a", "property": "elastic stiffness", "method": {"name": "r²SCAN, from the stresses under strains of about 1% with the atoms relaxed, at 0 K", "program": "our DFT code", "known_error": "In our tests of r²SCAN on semiconductors and insulators without moments, the bulk modulus was typically 6% from the measured one (167 crystals), and the shear modulus 4%, mostly too high (57)."}, "notes": ["The constants are the independent ones, in Voigt's notation, with x along a and y in the plane of a and b.", "The first three moduli are a polycrystal's, as Hill's means of Reuss's and Voigt's bounds, and they give the sound speeds and the Debye temperature. The hydrostatic bulk modulus is a single crystal's, in the limit of zero pressure. The minimum conductivity is Cahill's estimate of what vibrations alone would carry in the same solid fully disordered, at high temperature, and isn't the crystal's.", "An elastically stable crystal can still have unstable vibrations.", "With 4f held in the core, any softening from those electrons' order or their response to a strain is left out. In our tests on 19 such crystals of trivalent lanthanides, eight of them elements, the bulk modulus was typically 4% from the measured one.", "The remaining notes are on the crystal's structure and ground state.", "Dy is calculated as trivalent, with its 4f electrons held in the core, so their moment and levels are left out. Its PAW file is pslibrary's, regenerated with an added f projector that was set by agreement with VASP.", "The gap in r²SCAN is usually too narrow, but the 4f levels that are left out, above all Pr's and Tb's, can really lie inside a wide gap, and make the real one narrower still."], "structure": {"origin_choice": 2, "cell": {"a": 5.02, "c": 11.179}, "sites": [["Dy", "4a", 0, 0.25, 0.125], ["V", "4b", 0, 0.25, 0.625], ["O", "16f", 0.145, 0.0039, 0.2945]], "relaxed_in": "r²SCAN", "starting_structure": "a calculated one from the Open Quantum Materials Database"}, "values": {"bulk_modulus_GPa": 162, "shear_modulus_GPa": 66.4, "young_modulus_GPa": 175, "poisson_ratio": 0.32, "elastically_stable": true, "elastic_constants_GPa": {"C11": 266, "C12": 133, "C13": 108, "C33": 232, "C44": 63.4, "C66": 79.2, "C16": 28.8}, "density_g_per_cm3": 6.54, "hydrostatic_bulk_modulus_GPa": 161, "bulk_modulus_bounds_GPa": [161, 162], "shear_modulus_bounds_GPa": [63.9, 68.9], "universal_anisotropy_index": 0.41, "bulk_over_shear_modulus": 2.43, "young_moduli_along_x_y_z_GPa": [163, 163, 174], "linear_compressibilities_along_x_y_z_per_TPa": [1.79, 1.79, 2.64], "longitudinal_sound_speed_km_per_s": 6.18, "transverse_sound_speed_km_per_s": 3.19, "mean_sound_speed_km_per_s": 3.57, "debye_temperature_K": 467, "minimum_lattice_thermal_conductivity_W_per_m_K": 1.4}, "measured": ["Measured: bulk modulus 153 GPa (powder, high-pressure XRD in boron nitride)."], "ground_state": {"method": "r²SCAN", "program": "our DFT code", "energy_above_hull_meV_per_atom": 22, "magnetic_order_without_4f_moments": "none"}, "notes_on_the_results": {"notes": ["The remaining notes are on the crystal's structure and ground state.", "The crystal lies 22 meV per atom above another structure of this formula, a measured one (COD 1526060) in space group I4_1/amd."]}, "run_times": {"this_property": ["Our DFT code, r²SCAN relaxation in a fixed cell for the elastic constants, 5 runs (12 atoms, 128 k-points): from 11 s (1 step) to 37 s (5 steps) on 4 vCPUs, summing to 2.4 min."]}}